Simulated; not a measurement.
{"material": "A free film of rutile (P4₂/mnm) SnO2 with (110) faces, 4 layers of cations thick, at +2% biaxial strain, bare", "series": ["A free film of rutile (P4₂/mnm) SnO2 with (110) faces, 4 layers of cations thick, bare. What changes is the strain.", "A free film of a compound in the phase rutile (P4₂/mnm) with (110) faces, 4 layers of cations thick, at +2% biaxial strain, bare. What changes is the compound."], "method": "Plane-wave PAW DFT in VASP 6.6.1, with static nuclei and a 600 eV cutoff, on a neutral periodic film of Sn8O16 with 14 Å of vacuum and a dipole correction. It was cut from the crystal's r²SCAN+rVV10 structure (indexed on a cell of 4.748, 4.748 and 3.201 Å at 90.0°, 90.0° and 90.0°), with a face of 3.265 × 6.849 Å at 90.0°. Energies are on a 4×2 k-mesh that is shifted off Γ. Levels are on a 6×4 one with Γ, which can miss a band's edge, and so are HSE06's energies, as differences from r²SCAN+rVV10's. One-shot HSE06 is HSE06's energy and levels on r²SCAN+rVV10's orbitals, without self-consistency. There is no vibrational energy, substrate or electrode. The learned potential PET-MAD, with an electrostatic term of ours, relaxed 159 arrangements of a face on 1 cut between the layers of cations, with the inside held, and then 10 whole films. With its steps, r²SCAN+rVV10 relaxed 1 structure. No larger cell was searched, and no other phase unless the film fell into it. Every atom was free, with no symmetry. The other functionals' values are single points on that structure and on its crystal's. By our own marks, a film keeps its phase if at most a twentieth of its middle layers' bonds break, as few are new, and as vectors they lie within 0.35 Å of the crystal's on average. A bond that moves by over 1.2 Å counts as broken.", "known_errors": ["r²SCAN+rVV10's bare surface energies, as means over Wulff shapes, against 17 measured on oxides, nearly all by calorimetry on powders: 28% off on average (our mark is 25%), and 7 are too large in size; the changes between them are 79% off (mark 50%), and 37 of 49 go the right way. This missed our marks. The measurements disagree too: monoclinic ZrO2 has 3.45 J/m² by its heat of solution (Radha et al., 2009), and 1.93 by that of adsorbing water (Drazin and Castro, 2015).", "r²SCAN+rVV10's shifts of the outer atoms, against 18 from diffraction on TiO2, Al2O3, MgO and ZnO: 64% off on average (our mark is 40%), and 12 are too large in size; 16 of 18 have the right sign. This missed our marks.", "The crystals' ionisation energies in HSE06, one-shot or self-consistent, against 9 from photoemission on oxides and GaN: 7% off on average (our mark is 10%), and 3 are too large in size; the changes between them are 71% off (mark 50%), and 24 of 27 go the right way. This missed our marks.", "A search with twice the effort, from another seed, found a lower form, by over 0.02 J/m², in 0 of 40 bare films that keep their phase. The largest gain was 0.00 J/m², or 0% of their mean surface energy.", "The records give the forms so found, but a film with no such start may have missed as much.", "In PBEsol, Quantum ESPRESSO's energies for each area differ from VASP's by 1.1% on average, in 82 of our bare films.", "On average over the 16 of our bare SnO2 films that had both, one-shot HSE06 differs from self-consistent HSE06 by 1.1% in the energy for each area, +0.05 eV (+0.6%) in the ionisation energy and +0.01 eV (+0.5%) in the gap."], "thickness_at_the_crystal's_density_nm": 1.33, "r²SCAN+rVV10_phase": "Of the 30 bonds that its middle has as cut, it has broken 0, and it has made 0 new. As vectors they lie 0.08 Å from the crystal's. The coordination there is 6.0. So it keeps its phase.", "energies": {"about": "The film's energy over that of its crystal under the same strain, for the area of its two faces, so it's their mean.", "surface_energy_J_per_m2": {"r²SCAN+rVV10": 1.499, "r²SCAN": 1.296, "PBEsol": 1.133, "LDA": 1.334, "one-shot HSE06": 1.214, "spread_as_percent_of_the_main_value": 24}, "the_compound's_usual_phase": "rutile (P4₂/mnm)", "the_film's_energy_over_that_phase's_crystal_meV_per_cation": {"r²SCAN+rVV10": 569.5, "r²SCAN": 489.6, "PBEsol": 421.8, "LDA": 528.3, "one-shot HSE06": 480.6}, "its_own_crystal's_part_of_that_meV_per_cation": {"r²SCAN+rVV10": 46.6, "r²SCAN": 37.6, "PBEsol": 26.6, "LDA": 63.1, "one-shot HSE06": 57.1}}, "r²SCAN+rVV10_stress": {"about": "The film's stress beyond its crystal's, as the mean of its two faces. It's positive where a face would shrink, and x is along the cell's first axis.", "surface_stress_N_per_m": {"xx": 3.34, "yy": -1.4, "xy": 0.0}, "the_crystal's_own_GPa": {"xx": 9.67, "yy": 10.34, "xy": 0.01}}, "levels_eV": {"the_top's_vacuum_over_the_bottom's": {"r²SCAN+rVV10": 0.0, "r²SCAN": 0.0, "PBEsol": 0.0, "LDA": 0.0}, "about_the_edges": "Against the vacuum beside each face. The film's own edges are its last filled and first empty levels, wherever in the film they lie. The crystal's edges are those of the bulk, placed by the mean potential at the middle layers' cations, so they leave out surface states and confinement.", "the_film's_own_edges": {"r²SCAN+rVV10": {"top": {"ionisation_energy": 7.74, "electron_affinity": 6.54}, "bottom": {"ionisation_energy": 7.74, "electron_affinity": 6.54}, "gap": 1.2}, "one-shot HSE06": {"top": {"ionisation_energy": 8.59, "electron_affinity": 6.42}, "bottom": {"ionisation_energy": 8.59, "electron_affinity": 6.42}, "gap": 2.16}}, "the_crystal's_edges": {"r²SCAN+rVV10": {"top": {"ionisation_energy": 8.06, "electron_affinity": 6.69}, "bottom": {"ionisation_energy": 8.06, "electron_affinity": 6.69}, "gap": 1.37}, "one-shot HSE06": {"top": {"ionisation_energy": 8.93, "electron_affinity": 6.49}, "bottom": {"ionisation_energy": 8.93, "electron_affinity": 6.49}, "gap": 2.44}}}, "r²SCAN+rVV10_structure": {"about": "Coordinations are Hoppe's effective ones, with their weighted bond lengths. An anion's charge is Bader's, with its hydrogens'. A face's anions are those down to 1.2 Å under its outer layer of cations.", "space_group_within_0.05_A": "Pmma", "its_cut_leaves_two_like_faces": true, "the_crystal": {"coordination": 6.0, "bond_A": 2.083, "bader_charge_e": 2.58, "anions": ["4 O on 3 cations at 2.08 Å, -1.29 e"]}, "layers_of_cations_from_the_top": {"coordination": [5.3, 6.0, 6.0, 5.3], "bond_A": [2.075, 2.084, 2.084, 2.075], "bader_charge_e": [2.49, 2.57, 2.57, 2.49]}, "spacings_between_them_A": [3.383, 3.324, 3.383], "their_changes_from_the_crystal's_percent": [1.5, -0.2, 1.5], "each_face's_anions_and_any_foreign_ones_inside": {"top": ["1 O on 2 cations at 1.99 Å, -1.19 e", "2 O on 3 cations at 2.11 Å, -1.24 e"], "bottom": ["1 O on 2 cations at 1.99 Å, -1.19 e", "2 O on 3 cations at 2.11 Å, -1.24 e"]}, "cell_A": [[3.265, 0.0, 0.0], [0.0, 6.849, 0.0], [0.0, 0.0, 26.7]], "fractional_positions": {"O": "0.9999 0.0007 0.7385; 0.4999 0.6851 0.6921; 0.4998 0.3160 0.6921; 0.9998 0.0004 0.6418; 0.9998 0.5002 0.6078; 0.4998 0.8045 0.5628; 0.4998 0.1957 0.5628; 0.9998 0.5000 0.5113; 0.9997 0.9999 0.4887; 0.4997 0.3043 0.4372; 0.4997 0.6954 0.4372; 0.9997 0.9997 0.3922; 0.9996 0.4997 0.3582; 0.4996 0.1840 0.3079; 0.4996 0.8150 0.3079; 0.9996 0.4993 0.2615", "Sn": "0.4999 0.0006 0.6955; 0.9999 0.5006 0.6823; 0.9998 0.0001 0.5663; 0.4998 0.5001 0.5582; 0.4997 0.9998 0.4418; 0.9997 0.4998 0.4337; 0.9996 0.9995 0.3177; 0.4996 0.4995 0.3045"}}, "run_times": ["a crystal's r²SCAN+rVV10 relaxation in VASP, with steps from PET-MAD, 2 runs (6 atoms): 398 to 518 s each on 16 vCPUs (AMD EPYC, Intel Xeon).", "a search of the faces with the learned potential PET-MAD, 2 runs (24 atoms): 104 to 147 s each on 16 vCPUs (AMD EPYC, Intel Xeon).", "a film's r²SCAN+rVV10 relaxation in VASP, with steps from PET-MAD (24 atoms): 583 s on 16 vCPUs (Intel Xeon).", "a film's single points in VASP, in r²SCAN+rVV10, r²SCAN, PBEsol and the LDA, with Bader's charges by critic2 (24 atoms): 575 s on 16 vCPUs (AMD EPYC).", "a film's one-shot HSE06 single point in VASP, after one in r²SCAN+rVV10 (24 atoms): 1,442 s on 16 vCPUs (AMD EPYC).", "a crystal's single points in VASP, in r²SCAN+rVV10, r²SCAN, PBEsol and the LDA, with Bader's charges by critic2, 2 runs (6 atoms): 240 to 295 s each on 8 vCPUs (AMD EPYC).", "a crystal's one-shot HSE06 single point in VASP, after one in r²SCAN+rVV10, 3 runs (6 atoms): 343 to 646 s each on 16 vCPUs (AMD EPYC, Intel Xeon).", "a crystal's single points in VASP, in r²SCAN+rVV10, r²SCAN, PBEsol and the LDA, with Bader's charges by critic2 (6 atoms): 265 s on 16 vCPUs (Intel Xeon)."]}